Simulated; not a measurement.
{"formula": "K2NaScF6", "space_group": "Fm-3m", "property": "band gap", "method": {"name": "HSE06, without phonons or spin–orbit coupling, but for the values that name the coupling", "program": "dft"}, "values": {"band_gap_eV": 9.18, "gap_type": "direct", "valence_top_at": "Γ", "conduction_bottom_at": "Γ", "least_direct_gap_eV": 9.18, "band_gap_with_spin_orbit_eV": 9.16}, "structure": {"cell": {"a": 8.436}, "sites": [["K", "8c", 0.25, 0.25, 0.25], ["Na", "4a", 0, 0, 0], ["Sc", "4b", 0.5, 0.5, 0.5], ["F", "24e", 0.2622, 0, 0]], "relaxed_in": "r²SCAN", "starting_structure": "a measured one from the Crystallography Open Database"}, "ground_state": {"method": "r²SCAN", "program": "dft", "energy_above_hull_meV_per_atom": 0, "band_gap_eV": 7.92, "magnetic_order": "none"}, "notes_on_the_results": {"notes": ["The gap with spin–orbit coupling is HSE06's, less the 0.02 eV that the coupling takes from the gap in r²SCAN on this structure."], "on_the_method": {"known_error": "In our tests on 19 halides to which it gave over 6 eV, HSE06 was 2 eV narrower than the measured gap on average."}}, "run_times": {"this_property": ["HSE06 single point (10 atoms, 4×4×4 k-mesh): 7 s on 16 vCPUs (AMD EPYC).", "r²SCAN+SOC single point with band energies (10 atoms, 4×4×4 k-mesh, with a search for the band edges over many further k-points): 6 s on 16 vCPUs (AMD EPYC).", "Together these used 3.5 vCPU-minutes.", "Of these, the runs added for a study of the band edges with spin–orbit coupling (methods run: r²SCAN+SOC) used 96 vCPU-seconds.", "A calculation may also rest on runs that weren't added for it."]}}